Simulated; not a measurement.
{"formula": "GeAs2O4", "space_group": "P2_1/c", "property": "point defect", "of": {"defect": "N on O's site", "site": ["O", "4e", 0.1737, 0.2269, 0.8097]}, "method": {"name": "HSE06 supercell at one k-point, with the atoms held where r²SCAN left them after a search in PBEsol, and corrected for its size", "program": "VASP 6.6.1, with our DFT code for the band gap and the permittivities, and pydefect 0.10.1 for the correction", "known_error": "Only two deep acceptors' levels were checked, which were 0.06 and 0.13 eV deeper than measured; it binds localised holes less deeply than our study in r²SCAN, by up to 2 eV in the widest gaps."}, "notes": ["Only the nearest neighbours are listed, so longer bonds may be left out.", "The remaining notes are on the crystal's structure and ground state.", "The gap in r²SCAN is typically 20 to 30% too narrow, by our tests."], "caution": "Some of these results are doubtful; see the notes after them.", "values": {"host_band_gap_eV": 3.98, "stable_charges": [1, -1], "further_charges_may_be_stable": true, "transition_levels": [{"charges": "+1/-1", "above_valence_band_eV": 1.11, "below_conduction_band_eV": 2.87}]}, "structure": {"cell": {"a": 6.948, "b": 11.802, "c": 5.835, "beta": 110.27}, "sites": [["Ge", "4e", 0.0034, 0.1766, 0.4376], ["As", "4e", 0.2713, 0.5867, 0.7144], ["As", "4e", 0.3775, 0.1403, -0.0005], ["O", "4e", 0.1661, 0.703, 0.5212], ["O", "4e", 0.1737, 0.2269, 0.8097], ["O", "4e", 0.2173, 0.0172, 0.972], ["O", "4e", 0.4613, 0.1056, 0.7471]], "relaxed_in": "r²SCAN", "starting_structure": "a guess, made by putting other elements into another crystal's structure, and relaxing or resizing it with learned potentials"}, "ground_state": {"method": "r²SCAN", "program": "our DFT code", "energy_above_hull_meV_per_atom": 147, "magnetic_order": "none"}, "notes_on_the_results": {"notes": ["Charges from +1 to −1 were calculated, in a supercell of 84 atoms whose images lie 10.5 Å apart. There, at one mean-value k-point, away from Γ, VASP relaxed eleven defect structures with PBEsol, and then, with r²SCAN, the best at each charge that the defect held. A relaxation stops, often at its first step in the second functional, once it is predicted to gain under 4 meV more in the first or 8 meV in the second, and that gain is counted. One that runs out of steps may have up to 50 meV left. The size correction (after Kumagai and Oba) uses a static permittivity of 7.8 to 16.6 by axis. Of three sites it is on the one that is lowest at a charge of −1, by 0.08 and 0.24 eV in PBEsol. Its other charges were started only there, and on another site its levels may differ. Of the four sites that O has, only three were calculated.", "VASP then ran HSE06 on four of the defect's structures and on the perfect cell, with the atoms held. Those are the states that were stable in r²SCAN or might become so, and the hybrid hasn't tested any other charge. The valence-band top is the perfect cell's highest level, moved by r²SCAN's step from its k-point to the true top, and the gap of 4.0 eV is HSE06's by our DFT code.", "As the Fermi level rises through the gap, the defect's charge goes from +1 to −1. (+1/−1) lies 1.11 eV above the valence-band top and 2.87 eV below the conduction-band bottom. It takes more than one electron at once, but there the charge 0 lies 0.00 eV higher, so near that a negative U isn't shown.", "Counting from the valence-band top, the study from r²SCAN's energies, in the same gap, has (+1/0) unsettled at 0.49 eV; (0/−1) at 1.48 eV. That study's energy at a charge of 0 isn't plain r²SCAN's, whose self-interaction tends to spread a carrier. The trapped hole's energy is taken from its orbital, as calculated in the same structure without that carrier.", "At a charge of −1, it has 1 As at 1.79 Å and 2 Ge at 1.92 to 1.96 Å, where O had 1 As at 1.79 Å and 2 Ge at 1.97 to 2.17 Å. At a charge of +1, it has 2 Ge at 1.82 to 2.06 Å and 1 As at 1.83 Å, where O had 1 As at 1.79 Å and 2 Ge at 1.97 to 2.17 Å, and lies 0.6 Å off the site.", "With self-interaction taken out, the study in r²SCAN traps a hole 1.48 eV from the valence-band top, at a charge of 0. Methods can differ by half an eV or more on such a carrier, even on one structure.", "HSE06 often makes so wide a gap too narrow, by a few tenths of an eV or, in the widest, by over 2 eV, so levels may lie further from one edge or both than is given, and one just inside the true gap may be missed."]}, "run_times": {"this_property": ["Our DFT code, r²SCAN single point (28 atoms, 24 k-points): 35 s on 4 vCPUs (Intel Xeon).", "Our DFT code, HSE06 single point with band energies (28 atoms, 12 k-points, bands at 4 k-points): 1.8 min on 16 vCPUs (AMD EPYC).", "Our DFT code, r²SCAN single point with band energies (28 atoms, 48 k-points, bands at 4 k-points): 14 s on 16 vCPUs (Intel Xeon).", "Our DFT code, r²SCAN DFPT Γ-point phonons, permittivity and Born charges with their ground state (28 atoms, 24 k-points, further k-points of its own for the field's response): 50 s on 16 vCPUs (AMD EPYC).", "pydefect, finite-size charge corrections, 19 runs: 2 to 4 s each on 4 vCPUs, summing to 52 s.", "Its runs, timed or not, include those on the perfect crystal, and the semilocal search for the defect's structures."]}}